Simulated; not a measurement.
{"formula": "NiIrB", "space_group": "Fdd2", "property": "magnetic ground state among collinear orders", "method": {"name": "r²SCAN", "program": "dft", "known_error": "On metals of V to Ni other than oxides and halides in our tests, it told rightly whether a magnet has a net moment or is an antiferromagnet in 82 of 96, made strong magnets' net moments 14% too large on average, and gave moments to 13 of 22 that have no magnetic order. Its competing phases and elements may have used any of our builds. Put on one zero, their energies agreed within 0.13 meV per atom in nine of ten, but about one magnetic run in fifty ended in another state."}, "notes": ["The moments are spins alone, and a site's is that within a sphere whose radius is about 0.4 of its atom's shortest bond.", "The values with spin–orbit coupling rest on a further run, with no atom moved and the spins started along c. All the others leave it out.", "Moments that are too large can reverse the polarisation's sign, as they do in iron.", "In our tests r²SCAN made most magnetic metals' net moments too large, a few by over half. A weak moment can be several times too large, and even a large one may not be real."], "caution": "Some of these results are doubtful; see the notes after them.", "structure": {"cell": {"a": 8.402, "b": 9.746, "c": 6.524}, "sites": [["Ni", "16b", 0.0746, 0.1143, 0], ["Ir", "16b", 0.0272, 0.1356, 0.4266], ["B", "16b", 0.0483, 0.2217, 0.7108]], "relaxed_in": "r²SCAN", "starting_structure": "a calculated one, made by putting other elements into a structure from the Materials Project or the Crystallography Open Database and relaxing it with the learned potential PET-OMat"}, "values": {"magnetic_order": "ferromagnetic", "kind_of_order_is_decided_in_this_method": false, "net_moment_μB_per_formula_unit": 0.35, "magnetisation_T": 0.12, "site_moments_μB": {"Ni": 0.35, "Ir": 0.03}, "spin_polarisation_at_fermi_level_percent": -30, "with_spin_orbit": {"sizes_of_spin_moments_μB": {"Ni": 0.3}, "net_spin_moment_μB_per_formula_unit": 0.3}, "without_it_on_the_same_k_points": {"sizes_of_spin_moments_μB": {"Ni": 0.31}, "net_spin_moment_μB_per_formula_unit": 0.31}, "list_of_orders": [{"order": "parallel spins", "energy_meV_per_magnetic_atom": 0}, {"order": "spins opposed in all of the Ni–Ni pairs at 2.56 Å", "energy_meV_per_magnetic_atom": 0.7}, {"order": "no moments", "energy_meV_per_magnetic_atom": 4.0}]}, "ground_state": {"method": "r²SCAN", "program": "dft", "energy_above_hull_meV_per_atom": 24}, "notes_on_the_results": {"notes": ["By their coarse meshes of k-points, the list's energies can be several meV off.", "The polarisation is averaged over about 0.1 eV, and is negative since it favours the minority spin.", "The magnetic order is undecided, since the lowest states are too close to rank with confidence. One of them has opposed spins and no net moment, and the values are for another. DFT often gives a metal weak moments that the real one lacks, so this one's may not be real.", "This is the lowest state found from eight collinear starts. The list's distances and energies, per Ni, are from rougher runs with fewer k-points, on the structure relaxed from parallel spins. With the full k-points, and relaxed only where that promised a gain, the best other state lies 0.5 meV per Ni higher."]}}